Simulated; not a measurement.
{"formula": "Zn3BeO4", "space_group": "Pmn2_1", "property": "point defect", "of": {"defect": "O vacancy", "site": ["O", "4b", 0.2231, 0.6817, 0.6047]}, "method": {"name": "r²SCAN supercell at one k-point, searched from several starting structures in PBEsol, corrected for its size, and set against HSE06's band edges", "program": "VASP 6.6.1, with our DFT code for the band edges and the permittivity, and pydefect 0.10.1 for the correction", "known_error": "Seven anion vacancies' levels were 0.6 eV from measured ones on average; formation energies were 0.5 eV off for Schottky and Frenkel pairs, nearly all in halides, and a like calculation of neutral oxygen vacancies was 0.8 eV off."}, "notes": ["Charges from +2 to 0 were calculated, in a supercell of 64 atoms whose images lie 9.6 Å apart. There, at one mean-value k-point, away from Γ, VASP relaxed nine defect structures with PBEsol, and then, with r²SCAN, the best at each charge that the defect held. A relaxation stops, often at its first step in the second functional, once it is predicted to gain under 4 meV more in the first or 8 meV in the second, and that gain is counted. One that runs out of steps may have up to 50 meV left. The size correction (after Kumagai and Oba) uses a static permittivity of 8.3 to 9.0 by axis. Of three sites it is on the one that is lowest at a charge of +2, by 0.04 and 0.11 eV in PBEsol. Its other charges were started only there, and on another site its levels may differ.", "The remaining notes are on the crystal's structure and ground state.", "The gap of an oxide of Zn, Cd, In or tetravalent Sn in r²SCAN is often half the real one."], "caution": "Some of these results are doubtful; see the notes after them.", "structure": {"cell": {"a": 6.163, "b": 5.35, "c": 5.011}, "sites": [["Zn", "2a", 0, 0.1536, 0], ["Zn", "4b", 0.2476, 0.3283, 0.4979], ["Be", "2a", 0, 0.8273, 0.4966], ["O", "2a", 0, 0.1199, 0.6066], ["O", "2a", 0, 0.8229, 0.1689], ["O", "4b", 0.2231, 0.6817, 0.6047]], "relaxed_in": "r²SCAN", "starting_structure": "a calculated one from the Alexandria database"}, "values": {"host_band_gap_eV": 3.48, "stable_charges": [2, 0], "further_charges_may_be_stable": true, "transition_levels": [{"charges": "+2/0", "above_valence_band_eV": 1.89, "below_conduction_band_eV": 1.59}], "formation_energy_with_fermi_level_at_valence_band_top_eV": {"+2": -2.73, "+1": -0.62, "0": 1.05}, "formation_energy_with_fermi_level_in_mid_gap_eV": 0.75, "growth_for_these_energies": {"favours_the_defect": "most", "chemical_potentials_from_elements_at_0_K_eV": {"O": -3.27}, "in_equilibrium_with": ["the phases into which the crystal would decompose, in its place", "elemental Zn", "solid ZnO from the Materials Project"]}, "opposite_growth": {"chemical_potentials_from_elements_at_0_K_eV": {"O": -1.1}, "in_equilibrium_with": ["the phases into which the crystal would decompose, in its place", "O₂ gas at 1000 K and 1 bar"], "adds_to_formation_energy_eV": 2.17}, "capture_of_a_carrier": {"charge_before": 1, "captures": "electron", "zero_phonon_line_eV": 1.81, "relaxation_energy_eV": 1.11, "mean_phonon_energy_meV": 38, "huang_rhys_factor": 29.0, "classical_barrier_to_nonradiative_capture_eV": 0.11, "emission_peak_if_radiative_eV": 0.71, "emission_width_at_300_K_eV": 0.61}}, "ground_state": {"method": "r²SCAN", "program": "our DFT code", "energy_above_hull_meV_per_atom": 23, "magnetic_order": "none"}, "notes_on_the_results": {"notes": ["Aligned by the mean electrostatic potential, HSE06's valence-band top lies 0.93 eV below r²SCAN's, and its conduction-band bottom 0.34 eV above r²SCAN's, whose gap is 2.22 eV with the supercell's settings. Unless it is said below, a deep level stays put while those edges move, so its depth changes by that edge's shift.", "The level (+2/0) takes more than one electron at once (negative U), and there the charge +1 lies 0.22 eV higher.", "At a charge of +2, its nearest Be (at first 1.67 Å away) moves about 0.45 Å outwards, and its 3 nearest Zn (at first 1.98 Å away) move about 0.45 Å outwards. At a charge of 0, its nearest Be (at first 1.67 Å away) moves about 0.4 Å outwards, and its 3 nearest Zn (at first 1.98 Å away) move about 0.25 Å inwards.", "These energies put the crystal 23 meV per atom above its competing phases of other formulas, which is within the functional's error, so it is taken as level with them, which narrows the chemical potentials' range or fixes them.", "At a charge of +1 the defect can capture an electron from the conduction-band bottom, which frees 1.81 eV. The atoms then move, by 4.0 amu^½ Å in mass-weighted distance, and give 1.11 eV to phonons, so the emission peaks at 0.71 eV. Of that relaxation, 0.30 eV is the correction for the cell's size, mostly for the ions' polarisation beyond it. The motion and its forces are only those within the cell. By the forces that set off that motion, the phonons' mean energy is 38 meV, and so the Huang–Rhys factor is 29. That makes the band 0.48 eV wide at half its height in the cold, and 0.61 eV at 300 K. The two states' parabolas cross 0.11 eV up, which is the classical barrier to capture without light. Any error in HSE06's gap passes into these energies. This capture is at the level (+1/0), 1.67 eV above the valence-band top and 1.81 eV below the conduction-band bottom. That isn't among the levels above, since the state at a charge of +1 misses being stable by 0.22 eV where it comes nearest. In that state, with one unpaired electron and 59% of the atoms' spin on three Zn and three O, its nearest Be (at first 1.67 Å away) moves about 0.45 Å outwards, and its 3 nearest Zn (at first 1.98 Å away) move by under 0.05 Å on average. Stiff modes rule the phonons' mean energy, so the Huang–Rhys factor is a lower bound. In our tests in GaN, this method's emission peaks were 0.15 to 0.9 eV too low.", "No run was made at a negative charge, since the search stops where PBEsol shows no level of the defect's own for more electrons, so such a state isn't ruled out.", "O₂ is taken as no richer than at 1000 K and 1 bar, and all else is at 0 K. With the Fermi level less than 1.36 eV above the valence-band top its energy is below zero, so it would form until it had pushed the Fermi level back.", "HSE06 often makes so wide a gap too narrow, by a few tenths of an eV or, in the widest, by over 2 eV, so levels may lie further from one edge or both than is given, and one just inside the true gap may be missed. The edges' error also passes into the formation energies of charged states, and of those with a shallow or localised carrier.", "The remaining notes are on the crystal's structure and ground state.", "Learned potentials relaxed some other structures of this formula and put them higher, and DFT didn't calculate them, so one may still be lower."]}, "run_times": {"this_property": ["Our DFT code, r²SCAN single point (16 atoms, 72 k-points): 12 s on 4 vCPUs (AMD EPYC).", "Our DFT code, HSE06 single point (16 atoms, 64 k-points): 37 s on 16 vCPUs (AMD EPYC).", "Our DFT code, r²SCAN single point with band energies (16 atoms, 108 k-points, bands at 4 k-points): 17 s on 4 vCPUs (AMD EPYC).", "Our DFT code, r²SCAN DFPT Γ-point phonons, permittivity and Born charges with their ground state (16 atoms, 96 k-points, further k-points of its own for the field's response): 62 s on 16 vCPUs (AMD EPYC).", "pydefect, finite-size charge corrections, 9 runs: 2 s each on 4 vCPUs (AMD EPYC), summing to 18 s.", "Its runs, timed or not, include those on the perfect crystal, and any on an element, but not those behind its hull of competing phases."]}}